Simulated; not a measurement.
{"property": "how strain changes a hop's barrier", "host": "zinc-blende InP", "formula": "InP", "defect": "an interstitial Mg", "symbol": "Mg_i", "method": "Plane-wave PAW DFT in our DFT code, in a supercell of 256 sites with one k-point away from Γ, Gaussian smearing of 0.01 eV and no symmetry, at 0 K and without vibrations, dispersion or spin–orbit coupling. The starts are the lowest form and the highest saddle of the lowest path for long-range travel that a search with elastic bands had found in r²SCAN, without strain and with an older build. r²SCAN relaxed the atoms to 0.005 eV/Å without strain, and to 0.01 at each strain of the series. The saddle, to twice those forces, came from a minimum-mode search that tested its curvature and order once but not its ends, and was mostly followed by relaxations across that mode and our own Newton steps along it. HSE06 and PBEsol each moved the atoms again, without strain. Each method has its own lattice and elastic constants, and its cutoff's middle is 450 eV in r²SCAN, 390 eV in HSE06 and 390 eV in PBEsol. Each relaxed cell was searched for lower electronic states. A strained one starts from the unstrained structure and magnetic order, so another form may come lower under strain. Dipoles come from the stress less the perfect supercell's, averaged over the defect's own symmetry. Charged formation energies have Kumagai and Oba's correction, with r²SCAN's static permittivity and its slope in the strain. Their dipoles take the band edge's own slope, in place of the program's estimated offset. A barrier is a plain difference of energies.", "known_error": "This kind missed its check against measurements. The main methods missed five measured migration volumes, all small, by 93% of their mean size on average. Only one was in a host with a gap, germanium, where r²SCAN has the right sign but over twice the size. No saddle's anisotropy was checked. A migration volume can depend on the supercell's size, mostly in oxides and Ge. In r²SCAN a larger supercell changed 13 of 77 migration volumes by over 10% and 0.5 Å³, with a median of 19% among those. Ten of them were among the 32 in oxides, and two among the five in Ge.", "definitions": "Strain and stress are positive in tension. The conventional cell's a lies along x and its b in the plane of x and y, and tensors are listed as xx, yy, zz, yz, xz and xy. The elastic dipole is minus the formation energy's slope in the strain, with the atoms' chemical potentials fixed. The relaxation volume is that energy's slope in the pressure, where 1 Å³ is 6.24 meV/GPa. It's the crystal's change of volume at a fixed number of sites. An atom's listed neighbours are only its nearest, and may leave out bonds that are over about a tenth longer. A charged defect's values depend on where its electrons go, and have the Fermi level tied to the valence band's top unless they name the conduction band. Where a strain splits either edge, dipoles and slopes take its mean. The barrier is the saddle's energy over the lowest form's, which needn't lie beside it, and leaves out the defect's formation. The migration dipole is the saddle's less the mean over the lowest form's orientations, and a positive migration volume means that pressure raises the barrier. Under biaxial strain the crystal is a film on the named plane with a free face, and under uniaxial stress a bar along the named direction with free sides, both by linear elasticity. Slopes are for the printed orientation under each equivalent plane or direction. The series takes at each sign the one that lowers the energy most, as if the defect could turn, and does so for the form and the saddle separately, so it gives the easiest copy of this hop, which needn't be enough for long-range travel. The barrier's slopes hold only while a strain splits the lowest form's orientations by less than kT.", "notes": ["This charge needn't be the stable one at a given Fermi level."], "host_crystal": {"space_group": "F-43m", "a_b_c_Å": {"r²SCAN": [5.907, 5.907, 5.907], "HSE06": [5.902, 5.902, 5.902], "PBEsol": [5.878, 5.878, 5.878]}, "volume_per_atom_Å3": {"r²SCAN": 25.76, "HSE06": 25.7, "PBEsol": 25.39}, "bulk_modulus_GPa": {"r²SCAN": 68, "HSE06": 69, "PBEsol": 67}, "elastic_constants_in_r²SCAN_GPa": {"C11": 98, "C12": 53, "C44": 46}, "band_gap_eV": {"r²SCAN": 1.03, "HSE06": 1.36, "PBEsol": 0.57}, "gap_under_pressure_meV_per_GPa": {"r²SCAN": 85.5, "HSE06": 88.5, "PBEsol": 80.2}}, "lowest_form": {"charge": 2, "net_spin_μB": 0, "structure_in_r²SCAN": {"point_group_within_0.04_Å": "-43m", "in_words": "One Mg lies between the sites, with 4 P at 2.54 Å.", "nearest_atoms_Å": ["Mg 0.00 0.00 0.00", "P 1.47 1.47 1.47", "P 1.47 -1.47 -1.47", "P -1.47 1.47 -1.47", "P -1.47 -1.47 1.47"]}, "Bader_charges_and_volumes_in_r²SCAN": "Mg +1.64 e and 5.9 Å³; the perfect host's In +0.98 e and 21.6 Å³; the perfect host's P -0.98 e and 30.0 Å³", "elastic_dipole_eV": {"r²SCAN": [8.3, 8.3, 8.3, 0.0, 0.0, 0.0], "HSE06": [8.2, 8.2, 8.2, 0.0, 0.0, 0.0], "PBEsol": [8.3, 8.3, 8.3, 0.0, 0.0, 0.0]}, "relaxation_volume_Å3": {"r²SCAN": 19.5, "HSE06": 19.0, "PBEsol": 19.9}, "relaxation_volume_with_the_Fermi_level_at_the_conduction_band_Å3": {"r²SCAN": 46.8, "HSE06": 47.4, "PBEsol": 45.6}}, "saddle": {"charge": 2, "net_spin_μB": 0, "structure_in_r²SCAN": {"point_group_within_0.04_Å": "3m", "in_words": "One Mg lies between the sites, with 3 P at 2.49 Å and 3 In at 2.79 Å. The host's other largest moves are In by 0.37 Å, In by 0.37 Å and In by 0.37 Å.", "nearest_atoms_Å": ["Mg 0.00 0.00 0.00", "P 0.62 0.62 2.33", "P 0.62 -2.33 -0.62", "P -2.33 0.62 -0.62", "In -1.00 -1.00 -2.40", "In 2.40 -1.00 1.00", "In -1.00 2.40 1.00"]}, "Bader_charges_and_volumes_in_r²SCAN": "Mg +1.63 e and 6.4 Å³", "elastic_dipole_eV": {"r²SCAN": [9.1, 9.1, 9.1, 1.0, 1.0, -1.0], "HSE06": [9.0, 9.0, 9.0, 1.1, 1.1, -1.1], "PBEsol": [9.2, 9.2, 9.2, 1.1, 1.1, -1.1]}, "relaxation_volume_Å3": {"r²SCAN": 21.4, "HSE06": 20.8, "PBEsol": 22.0}, "relaxation_volume_with_the_Fermi_level_at_the_conduction_band_Å3": {"r²SCAN": 48.8, "HSE06": 49.2, "PBEsol": 47.8}}, "hop": {"largest_moves_between_its_ends": "Mg by (1.5, 1.5, -1.5) Å", "barrier_eV": {"r²SCAN": 1.01, "HSE06": 1.03, "PBEsol": 0.93}, "migration_dipole_eV": {"r²SCAN": [0.8, 0.8, 0.8, 1.0, 1.0, -1.0], "HSE06": [0.8, 0.8, 0.8, 1.1, 1.1, -1.1], "PBEsol": [0.9, 0.9, 0.9, 1.1, 1.1, -1.1]}, "migration_volume_Å3": {"r²SCAN": 2.0, "HSE06": 1.9, "PBEsol": 2.1}, "slopes_of_the_barrier": {"meV_per_%_of_biaxial_strain": {"(0 0 1), (0 1 0), (1 0 0)": {"r²SCAN": -8, "HSE06": -7, "PBEsol": -8}}, "meV_per_%_of_strain_under_uniaxial_stress": {"[1 1 0], [1 0 -1], [0 1 -1]": {"r²SCAN": 7, "HSE06": 7, "PBEsol": 7}, "[1 -1 0], [0 1 1], [1 0 1]": {"r²SCAN": -14, "HSE06": -15, "PBEsol": -15}}}, "classical_rates_with_an_assumed_prefactor_of_1e13_per_s": {"at_400_°C": {"log10_of_hops_per_s": {"r²SCAN": 5.4, "HSE06": 5.3, "PBEsol": 6.1}, "factor_at_1_GPa_of_pressure": {"r²SCAN": 0.81, "HSE06": 0.82, "PBEsol": 0.8}, "range_of_the_methods_in_decades": 0.7}}}, "agreement_of_the_methods": "Each of the defect's volumes and slopes has 3 methods. Of the 6 that aren't close to zero, they agree on every sign, and their range is a median 4% of the largest size. A repeat with r²SCAN in VASP gave no value of the migration volume. Its run didn't finish.", "series_in_r²SCAN": {"hydrostatic_pressure": {"volume_change_%": [-1.5, 0.0, 1.5], "pressure_GPa": [1.06, 0.0, -0.99], "lowest_form": {"mean_distance_from_Mg_to_its_4_nearest_P_Å": [2.529, 2.539, 2.549]}, "saddle": {"mean_distance_from_Mg_to_its_3_nearest_P_Å": [2.474, 2.491, 2.508]}, "barrier_eV": [1.023, 1.01, 0.998]}, "biaxial_strain_on_(0 0 1)_unless_another_is_named": {"strain_%": [-2.0, -1.0, 0.0, 1.0, 2.0], "stress_GPa": [-1.98, -0.96, 0.0, 0.9, 1.75], "volume_change_per_unit_strain": 0.91, "lowest_form": {"mean_distance_from_Mg_to_its_4_nearest_P_Å": [2.527, 2.533, 2.539, 2.546, 2.552]}, "saddle": {"mean_distance_from_Mg_to_its_3_nearest_P_Å": [2.471, 2.481, 2.491, 2.501, 2.51]}, "barrier_eV": [1.016, 1.015, 1.01, 1.0, 0.984]}, "uniaxial_stress_along_[1 1 0]_unless_another_is_named": {"strain_%": [-1.0, 0.0, 1.0], "stress_GPa": [-0.94, 0.0, 0.91], "volume_change_per_unit_strain": 0.45, "lowest_form": {"mean_distance_from_Mg_to_its_4_nearest_P_Å": [2.536, 2.539, 2.542]}, "saddle": {"direction": ["[1 1 0]", null, "[1 -1 0]"], "mean_distance_from_Mg_to_its_3_nearest_P_Å": [2.489, 2.491, 2.495]}, "barrier_eV": [1.002, 1.01, 0.996]}}, "run_times": ["r²SCAN relaxation and search for lower states of the perfect supercell, in our DFT code (256 atoms): 167 s on 32 vCPUs (AMD EPYC).", "r²SCAN relaxation and search for lower states, in our DFT code (257 atoms): 268 s on 32 vCPUs (Intel Xeon).", "r²SCAN relaxations and searches for lower states under strain of the perfect supercell, in our DFT code, 4 runs (256 atoms): 262 to 510 s each on 32 vCPUs (AMD EPYC).", "r²SCAN relaxations and searches for lower states under strain, in our DFT code (257 atoms): 1,356 s on 32 vCPUs (AMD EPYC).", "r²SCAN saddle search and search for lower states, in our DFT code (257 atoms): 1,033 s on 32 vCPUs (Intel Xeon).", "r²SCAN saddle searches and searches for lower states under strain, in our DFT code (257 atoms): 2,949 s on 32 vCPUs (Intel Xeon).", "HSE06 relaxation and search for lower states of the perfect supercell, in our DFT code (256 atoms): 72 s on one H200.", "HSE06 relaxation and search for lower states, in our DFT code (257 atoms): 72 s on one H200.", "HSE06 saddle search and search for lower states, in our DFT code (257 atoms): 70 s on one H200.", "PBEsol relaxation and search for lower states of the perfect supercell, in our DFT code (256 atoms): 129 s on 32 vCPUs (AMD EPYC).", "PBEsol relaxation and search for lower states, in our DFT code (257 atoms): 246 s on 32 vCPUs (Intel Xeon).", "PBEsol saddle search and search for lower states, in our DFT code (257 atoms): 307 s on 32 vCPUs (Intel Xeon)."]}